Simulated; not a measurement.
{"formula": "SrCaSn2O6", "space_group": "Pmn2_1", "property": "surface energy and band edges", "of": {"face": "(0 0 1)", "terminations": ["2 O, with O at 0.79 Å beneath it as cut", "2 O, with O at 0.57 Å beneath it as cut"]}, "method": {"name": "r²SCAN on a slab", "program": "dft"}, "notes": ["The cut breaks 8.8 Sn–O (2.06 to 2.07 Å), 6.6 Ca–O (2.37 to 2.60 Å) and 6.6 Sr–O (2.46 to 2.75 Å) bonds per nm², besides 2.2 Sr–O (3.21 Å) contacts, for the two new faces together.", "The slab's two sides differ, so its energy and stress are their means, and any pair of numbers is in the order of the terminations.", "The slab is bare and stoichiometric. A learned potential (PET-OMat) chose its cut.", "The values leave out spin–orbit coupling.", "The remaining notes are on the crystal's structure and ground state.", "The gap in r²SCAN is typically 20 to 30% too narrow, by our tests."], "caution": "Some of these results are doubtful; see the notes after them.", "structure": {"cell": {"a": 7.989, "b": 5.718, "c": 5.622}, "sites": [["Sr", "2a", 0, 0.218, 0], ["Ca", "2a", 0, 0.698, 0.4785], ["Sn", "4b", 0.2493, 0.7526, 0.9925], ["O", "2a", 0, 0.2821, 0.5675], ["O", "2a", 0, 0.7719, 0.8938], ["O", "4b", 0.2009, 0.9524, 0.2926], ["O", "4b", 0.2068, 0.4676, 0.2087]], "relaxed_in": "r²SCAN", "starting_structure": "a calculated one from the Open Quantum Materials Database", "slab": {"atoms": 60, "thickness_A": 16.9, "surface_cell": {"a": 5.72, "b": 7.99, "gamma": 90.0}}}, "values": {"mean_surface_energy_J_per_m2": null, "ionisation_energy_eV": null, "electron_affinity_eV": null}, "ground_state": {"method": "r²SCAN", "program": "dft", "energy_above_hull_meV_per_atom": 10, "magnetic_order": "none"}, "notes_on_the_results": {"notes": ["As cut, the slab has an electric field inside, from a polar cut or from charge that passes between its sides, and it wasn't relaxed. Another termination of this face needn't have one. Such a field tilts a slab's levels, and makes its energy depend on its thickness. So its figures are unreliable, and none is given as a value."], "on_the_method": {"known_error": "None applies, since it gives no value."}}, "run_times": {"this_property": ["The learned potential PET-OMat, first guess at the structure, which DFT may not use (20 atoms): 9 s on 4 vCPUs (Intel Xeon).", "The learned potential PET-OMat, screening and relaxations of candidate slabs, 4 runs (at most 128 atoms): from 93 s (1 face) to 9.6 min (12 faces) on 16 vCPUs (AMD EPYC), summing to 16 min.", "r²SCAN single point, 10 runs (cell with vacuum): from 18 s (40 atoms, 9 k-points) to 53 s (100 atoms, 12 k-points) on 16 vCPUs, summing to 5.3 min.", "r²SCAN single point, 8 runs: from 17 s (20 atoms, 72 k-points) to 54 s (40 atoms, 12 k-points, cell with vacuum) on 4 vCPUs (AMD EPYC), summing to 4.1 min.", "r²SCAN relaxation in a fixed cell, 8 runs (cell with vacuum): from 22 s (40 atoms, 9 k-points, 6 steps) to 65 s (100 atoms, 6 k-points, 8 steps) on 16 vCPUs, summing to 4.4 min.", "r²SCAN single point with band energies, 4 runs (cell with vacuum): from 43 s (60 atoms, 12 k-points, bands at 22 k-points) to 2.3 min (100 atoms, 12 k-points, bands at 18 k-points) on 16 vCPUs (AMD EPYC), summing to 6.0 min.", "r²SCAN single point with band energies, 2 runs (20 atoms, bands at 1 k-point): 13 s (32 k-points) and 15 s (36 k-points) on 4 vCPUs (AMD EPYC).", "HSE06 single point with band energies (20 atoms, 32 k-points, bands at 1 k-point): 26 s on 16 vCPUs (AMD EPYC).", "HSE06 single point, 4 runs (cell with vacuum): from 51 s (40 atoms, 6 k-points) to 2.1 min (60 atoms, 6 k-points) on 16 vCPUs (AMD EPYC), summing to 5.0 min.", "Together these used 10 vCPU-hours.", "These runs were for 5 cuts of its faces together."]}}